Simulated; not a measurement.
{"material": "rutile TiO₂ with 2 Y for Ti and 1 W for Ti in 16 formula units, in the lowest arrangement found, stress-free", "wanted": "its permittivity, soft modes and gap, as a capacitor's dielectric", "series": ["rutile TiO₂ with 2 Y for Ti in 16 formula units, made neutral, in the lowest arrangement found, stress-free: what makes it neutral changes", "rutile TiO₂ with n times 2 Y for Ti and 1 W for Ti, in the lowest arrangement found, stress-free: the share changes", "rutile TiO₂ with 2 M for Ti and 1 W for Ti in 16 formula units, in the lowest arrangement found, stress-free: M changes", "rutile TiO₂ with 2 Y for Ti and 1 M for Ti in 16 formula units, in the lowest arrangement found, stress-free: M changes"], "method": "Plane-wave PAW DFT in VASP 6.6.1 (a patched build, r10), at 0 K and without spin, in a neutral periodic cell, Ti₁₃Y₂WO₃₂. It has a cutoff of 600 eV, mostly the GW potentials, a correction for Pulay stress, and 8 k-points, moved a quarter of a step off Γ. The learned potential PET-MAD relaxed all 27 distinct arrangements of the added and missing atoms. It then searched for distortions from 201 shaken starts, and PBEsol relaxed its lowest 8 minima and went on from the lowest. The arrangements had two searches, of which the second and longer favoured symmetric ones, and replaced the first only if PBEsol put it 3 meV per formula unit lower. As the cell repeats, its added Y and W atoms form endless rows of sites under 4.7 Å apart. Each functional relaxed the atoms and the lattice itself, and went on downhill wherever a vibration at Γ was unstable, alone or with a strain, whose stiffness was taken from the learned potential. So only distortions with this cell's period were tried. Force constants are by central differences: along all 141 directions in PBEsol, and along the soft and polar ones (21 in r²SCAN+rVV10 and 31 in the LDA) in the others, with PBEsol's between the rest. Optical permittivities and Born charges are by perturbation theory, which VASP doesn't have for meta-GGAs. So each permittivity that is labelled r²SCAN+rVV10 has that functional's structure and forces, but PBEsol's optical part and Born charges on that structure. For fields of 1 MV/cm, the atoms are relaxed at fixed strain under the field's forces on their zero-field Born charges, with the symmetry that the field leaves. Gaps are on a finer mesh through Γ. A hybrid's is for the r²SCAN+rVV10 structure, as PBEsol's gap there plus the hybrid's change from it on a coarse mesh. The dielectric-dependent hybrid is PBE0 with its share of exact exchange set to 1 over PBEsol's mean optical permittivity there.", "definitions": "Permittivities are relative and at fixed strain, for one domain with classical ions at 0 K, and have no part from moving walls, hopping defects or carriers. a, b and c are the conventional axes of the ideal rutile structure, as this cell deforms them. Where it shears them, values along a, b and c are along the three perpendicular directions that lie nearest to them. A mean is a third of the trace. A numerical range is for every force constant being 0.1 eV/Å² stiffer or softer, and a permittivity is given as over a value where a direction that carries a dipole is too flat to resolve. The permittivity between two fields is the change in electric displacement over the change in field, each applied to the relaxed cell. An axis's soft mode is the lowest transverse vibration that gives at least a tenth of the ions' permittivity along it, or else the one that gives most. Where several give about a tenth, a slight change in the forces can change which that is. A negative frequency is an imaginary one. A polar distortion is one that allows a polarisation which the ions on their ideal sites wouldn't, and may be only a dopant's off-centring. Shifts are from the nearest ideal sites, less the anions' mean shift. Their polarisation has no part from the electrons, and includes that of the atoms that move around a dopant or vacancy, which isn't ferroelectricity. Space groups hold within 0.012 Å, and coordinations are Hoppe's effective ones. A cell's framework is the bonds of the cations on Ti's sites, up to 1.3 times each one's mean length. The cell counts as its phase while it keeps most of the ideal framework's bonds, gains few others, and keeps roughly its shape, so it may be tilted, distorted, or rebuilt around a dopant.", "known_errors": ["Against measurements, where the first method is judged by marks that were set beforehand. In these checks alone, a cell with any polar distortion counts as having a 1/ε of 0, since none of the measured crystals is ferroelectric.", "1/ε of rutile, anatase, SnO₂ and GeO₂ at room temperature, in r²SCAN+rVV10, PBEsol and the LDA: 7 values are off by a mean 27%, 31% and 21%, or with signs −23%, −31% and −19% (mark 20%). That misses.", "1/ε of rutile, titanates and BaZrO₃ under 50 K, in r²SCAN+rVV10, PBEsol and the LDA: 6 values are off by a mean 32%, 49% and 31%, or with signs −27%, −49% and −2.7% (mark 20%). That misses.", "1/ε between undoped oxides or their axes, in r²SCAN+rVV10, PBEsol and the LDA: 20 changes are off by 23%, 24% and 26% of their mean size (mark 50%); the sign is right in 20, 20 and 20 of 20 (mark 80%). That passes. Scored again afterwards, with each polar cell's own permittivity: 20 changes are off by 24%, 26% and 26% of their mean size; the sign is right in 20, 19 and 20 of 20.", "1/ε with doping or alloying, in rutile, perovskites and MgO, where Al in rutile has only a sign, in r²SCAN+rVV10, PBEsol and the LDA: 7 changes are off by 132%, 122% and 136% of their mean size (mark 50%); the sign is right in 8, 5 and 7 of 10 (mark 80%). That misses. Scored again afterwards, with each polar cell's own permittivity: 7 changes are off by 62%, 72% and 63% of their mean size; the sign is right in 8, 6 and 7 of 10.", "SrTiO₃'s permittivity between ±1 MV/cm at room temperature, from a fit that is probably extrapolated, and which of two directions in rutile a field lowers more, in r²SCAN+rVV10, PBEsol and the LDA: 1 value is off by 39%, 54% and 17%, or with signs 39%, 54% and 17% (mark 30%); the sign is right in 1, 1 and 1 of 1 (mark 100%). That misses.", "Undoped oxides' soft modes at room temperature, in r²SCAN+rVV10, PBEsol and the LDA: 11 values are off by a mean 17%, 27% and 15%, or with signs −14%, −27% and −9% (mark 15%). That misses.", "Undoped oxides' lattice constants at room temperature, in r²SCAN+rVV10, PBEsol and the LDA: 12 values are off by a mean 0.2%, 0.3% and 1.2%, or with signs −0.2%, −0.3% and −1.2% (mark 0.5%). That passes.", "Undoped oxides' optical permittivity, which for the first method is PBEsol's on its structure, in r²SCAN+rVV10, PBEsol and the LDA: 7 values are off by a mean 15%, 16% and 15%, or with signs 15%, 16% and 15% (mark 10%). That misses.", "Undoped oxides' gaps, mostly optical ones, in HSE06, the dielectric-dependent hybrid, r²SCAN+rVV10, PBEsol and the LDA: 18 values are off by a mean 8%, 6%, 29%, 42% and 40%, or with signs −2.6%, 3.0%, −29%, −42% and −40% (mark 10%); 11 changes are off by 38%, 20%, 38%, 48% and 43% of their mean size (mark 50%); the sign is right in 10, 11, 10, 9 and 10 of 11 (mark 80%). That passes.", "Undoped rutile TiO₂ is much too soft here. Its permittivity in r²SCAN+rVV10 is about 270 along a and 440 along c, against a measured 90 and 167 at room temperature, and 115 and 251 at 4 K (Samara and Peercy). So it probably turns polar too readily with strain or dopants. In PBEsol even the stress-free crystal distorts, by its vibration at (½, ½, ¼), which the real one doesn't.", "A ferroelectric cell's permittivity is that of one frozen domain. So a dopant or strain that makes it more polar can lower it here, and yet raise it at room temperature, by bringing the Curie point nearer. No such permittivity has a check against measurements.", "A finer k-mesh moved a soft mode's force constant by up to 0.1 eV/Å² in rutile, anatase and SrTiO₃, which is about 3% of a permittivity of 100, and 30% of one of 1,000. Equivalent axes can differ by as much. Four cases were repeated whole on finer meshes, which moved their gaps by under 1%.", "In the first 63 repeats in Quantum ESPRESSO, with other potentials, PBEsol's 1/ε differed by a median 3%. Soft crystals differed more: KTaO₃'s permittivity was about 330 here and 2,500 there, and BaO's 109 and 75.", "A doped cell is one arrangement, and not an average over them. So the arrangement, and the cell's shape, can decide the sign of a change, and of a trend with the share.", "The learned potential slightly favours polar forms. Of the first 135 cells that were searched again from another seed, two ended lower, by 1 and 4 meV per formula unit. "], "doubts": ["Some of these results are doubtful; see the notes after them."], "static_permittivity_along_a_b_c": {"r²SCAN+rVV10": [160, 136, 194], "PBEsol": [140, 153, 141], "LDA": [132, 122, 209]}, "mean_static_permittivity": {"r²SCAN+rVV10": 163, "PBEsol": 145, "LDA": 154}, "principal_static_permittivities": {"r²SCAN+rVV10": [96.2, 152, 242], "PBEsol": [91.6, 159, 183], "LDA": [100, 146, 217]}, "optical_permittivity_along_a_b_c": {"PBEsol on the r²SCAN+rVV10 structure": [6.69, 6.67, 7.46], "PBEsol": [6.64, 6.63, 7.34], "LDA": [6.84, 6.79, 7.65]}, "along b (the most polarisable axis in PBEsol)": {"static_permittivity's_numerical_range": {"r²SCAN+rVV10": [127, 148], "PBEsol": [140, 172], "LDA": [114, 131]}, "permittivity_between_fields_of_±1_MV_per_cm": {"r²SCAN+rVV10": 165, "PBEsol": 170, "LDA": 136}, "polarisation_gained_in_each_field_uC_per_cm2": {"r²SCAN+rVV10": [11.15, 17.82], "PBEsol": [11.61, 18.26], "LDA": [9.7, 14.14]}, "energy_stored_in_each_field_J_per_cm3": {"r²SCAN+rVV10": [5.55, 9.95], "PBEsol": [5.62, 9.37], "LDA": [4.71, 7.71]}}, "soft_mode_along_a_b_c_per_cm": {"r²SCAN+rVV10": [38, 92, 38], "PBEsol": [40, 61, 40], "LDA": [51, 97, 58]}, "its_share_of_the_ions'_permittivity": {"r²SCAN+rVV10": [0.24, 0.21, 0.31], "PBEsol": [0.15, 0.11, 0.21], "LDA": [0.11, 0.28, 0.31]}, "the_cell's_lowest_and_highest_optical_vibration_per_cm": {"PBEsol": [40, 856]}, "gap_eV": {"r²SCAN+rVV10": 2.31, "PBEsol": 1.98, "LDA": 1.89, "HSE06": 3.43, "dielectric-dependent hybrid": 3.22}, "dielectric-dependent_hybrid's_share_of_exact_exchange": 0.144, "space_group": {"r²SCAN+rVV10": "P1, with a polar distortion", "PBEsol": "P1, with a polar distortion", "LDA": "P1, with a polar distortion"}, "a_b_c_A": {"r²SCAN+rVV10": [4.627, 4.654, 3.041], "PBEsol": [4.637, 4.657, 3.033], "LDA": [4.583, 4.613, 3.007]}, "angles_deg": {"r²SCAN+rVV10": [90.0, 90.0, 90.9], "PBEsol": [90.0, 90.0, 91.0], "LDA": [90.0, 90.0, 90.8]}, "volume_per_formula_unit_A3": {"r²SCAN+rVV10": 32.74, "PBEsol": 32.75, "LDA": 31.78}, "mean_polar_shift_of_Ti_along_a_b_c_A": {"r²SCAN+rVV10": [0.018, 0.008, -0.076], "PBEsol": [0.011, 0.01, -0.096], "LDA": [0.011, 0.003, -0.054]}, "polarisation_of_the_ions'_shifts_by_formal_charges_uC_per_cm2": {"r²SCAN+rVV10": 11.6, "PBEsol": 14.6, "LDA": 8.0}, "what_explains_them_in_r²SCAN+rVV10": {"by_element": {"Ti": {"mean_bond_A": 1.946, "shortest_bond_A": 1.811, "coordination": 5.6, "largest_shift_A": 0.21, "mean_PBEsol_born_charge_along_a_b_c_e": [5.95, 6.0, 6.9]}, "Y": {"mean_bond_A": 2.216, "shortest_bond_A": 2.147, "coordination": 6.0, "largest_shift_A": 0.29, "mean_PBEsol_born_charge_along_a_b_c_e": [4.16, 4.16, 5.11]}, "W": {"mean_bond_A": 1.909, "shortest_bond_A": 1.862, "coordination": 5.9, "largest_shift_A": 0.08, "mean_PBEsol_born_charge_along_a_b_c_e": [8.41, 8.28, 8.44]}, "O": {"largest_shift_A": 0.39, "mean_PBEsol_born_charge_along_a_b_c_e": [-2.94, -2.95, -3.39]}}, "framework's_bonds": {"ideal": 96, "lost": 0, "new": 0}, "valence_edge": {"over_the_mean_potential_at_the_oxygen_cores_eV": 122.72, "elements'_shares": {"O": 0.98}}, "conduction_edge": {"over_the_mean_potential_at_the_oxygen_cores_eV": 125.03, "elements'_shares": {"Ti": 0.78, "W": 0.13, "O": 0.08}}}, "changes": {"from": "rutile TiO₂, stress-free", "1000 over the mean static permittivity": {"r²SCAN+rVV10": 3.0, "PBEsol": 4.8, "LDA": 2.4, "methods_agree_on_the_sign": "yes"}, "the permittivity between fields of ±1 MV/cm along the most polarisable axis": {"r²SCAN+rVV10": -139.0, "PBEsol": -245.0, "LDA": -136.0, "methods_agree_on_the_sign": "yes"}, "the gap, in eV": {"r²SCAN+rVV10": 0.1, "PBEsol": 0.11, "LDA": 0.05, "HSE06": 0.03, "dielectric-dependent hybrid": 0.22, "methods_agree_on_the_sign": "yes"}}, "r²SCAN+rVV10_structure": {"cell_A": [[4.591, 4.62, 6.082], [4.593, 4.617, -6.081], [-4.661, 4.687, -6.08]], "fractional_positions": {"Ti": "0.1298 0.3786 0.0034; 0.9846 0.0171 0.9969; 0.1335 0.8727 0.4986; 0.9968 0.5097 0.5036; 0.3803 0.6280 0.5049; 0.2336 0.2748 0.4746; 0.6199 0.3857 0.4960; 0.5024 0.0151 0.4921; 0.2474 0.7373 0.0234; 0.4773 0.5054 0.9886; 0.8687 0.6155 0.9944; 0.7409 0.2600 0.9987; 0.7597 0.7552 0.5152", "Y": "0.3506 0.1042 0.9958; 0.8922 0.1331 0.5068", "W": "0.6315 0.8731 0.9953", "O": "0.1305 0.0833 0.4947; 0.1935 0.2813 0.6637; 0.4880 0.0133 0.7092; 0.0178 0.4708 0.2928; 0.0921 0.6022 0.0002; 0.2842 0.2285 0.3031; 0.1232 0.1685 0.0106; 0.3336 0.3583 0.9927; 0.6070 0.0843 0.9918; 0.0654 0.9746 0.8412; 0.2790 0.7161 0.8029; 0.1568 0.6476 0.4962; 0.3540 0.8440 0.5007; 0.5226 0.4697 0.8012; 0.2396 0.7744 0.2061; 0.3971 0.4038 0.4994; 0.6005 0.5978 0.5048; 0.7748 0.2183 0.8047; 0.4670 0.5191 0.1947; 0.6413 0.1580 0.5089; 0.8258 0.3838 0.4899; 0.7064 0.2797 0.1734; 0.9648 0.0230 0.1947; 0.7312 0.7769 0.7019; 0.9758 0.5288 0.6949; 0.5458 0.9669 0.3271; 0.4305 0.8576 0.0092; 0.7818 0.7303 0.2940; 0.6551 0.6480 0.0005; 0.8513 0.8410 0.0023; 0.8958 0.4047 0.9955; 0.9191 0.8799 0.5087"}}, "notes_on_the_results": {"doubts": ["In r²SCAN+rVV10, PBEsol and the LDA the cell is polar, so its permittivity may be a frozen ferroelectric's, and far from that at room temperature."]}, "run_times": ["a search with the learned potential PET-MAD, 3 runs (48 atoms): 190 to 482 s each on 16 vCPUs (AMD EPYC, Intel Xeon).", "a search with the learned potential PET-MAD, 3 runs (48 atoms): 274 to 432 s each on 32 vCPUs (AMD EPYC, Intel Xeon).", "PBEsol relaxation in VASP, 33 runs (48 atoms): 152 to 1,351 s each on 32 vCPUs (AMD EPYC, Intel Xeon).", "PBEsol forces on displaced atoms in VASP, 35 runs (48 atoms): 1,178 to 3,178 s each on 32 vCPUs (AMD EPYC, Intel Xeon).", "r²SCAN+rVV10 relaxation in VASP, 5 runs (48 atoms): 404 to 1,561 s each on 32 vCPUs (AMD EPYC, Intel Xeon).", "PBEsol permittivity and Born charges by perturbation theory in VASP, 3 runs (48 atoms): 1,935 to 4,971 s each on 32 vCPUs (AMD EPYC, Intel Xeon).", "r²SCAN+rVV10 forces on displaced atoms in VASP, 18 runs (48 atoms): 944 to 2,656 s each on 32 vCPUs (AMD EPYC, Intel Xeon).", "r²SCAN+rVV10 relaxation under constant forces in VASP, 5 runs (48 atoms): 1,909 to 2,958 s each on 32 vCPUs (AMD EPYC, Intel Xeon).", "r²SCAN+rVV10 levels on a fine mesh in VASP (48 atoms): 1,169 s on 32 vCPUs (Intel Xeon).", "PBEsol relaxation under constant forces in VASP, 2 runs (48 atoms): 832 to 1,016 s each on 32 vCPUs (Intel Xeon).", "PBEsol levels on a fine mesh in VASP, 4 runs (48 atoms): 518 to 1,119 s each on 32 vCPUs (Intel Xeon).", "LDA relaxation in VASP, 3 runs (48 atoms): 243 to 992 s each on 32 vCPUs (AMD EPYC, Intel Xeon).", "LDA forces on displaced atoms in VASP, 12 runs (48 atoms): 276 to 2,353 s each on 32 vCPUs (AMD EPYC, Intel Xeon).", "LDA permittivity and Born charges by perturbation theory in VASP (48 atoms): 2,952 s on 32 vCPUs (AMD EPYC).", "LDA relaxation under constant forces in VASP, 4 runs (48 atoms): 437 to 1,385 s each on 32 vCPUs (AMD EPYC, Intel Xeon).", "LDA levels on a fine mesh in VASP (48 atoms): 941 s on 32 vCPUs (AMD EPYC).", "HSE06 single point in VASP, 3 runs (48 atoms): 1,950 to 3,651 s each on 32 vCPUs (AMD EPYC).", "dielectric-dependent hybrid single point in VASP (48 atoms): 2,140 s on 32 vCPUs (Intel Xeon)."]}